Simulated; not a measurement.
{"formula": "AgCuCdSiTe4", "space_group": "I-4", "property": "point defect", "of": {"defect": "F on Te's site"}, "method": {"name": "HSE06 supercell at one k-point, with the atoms held where r²SCAN+rVV10 left them after a search in PBEsol, and corrected for its size", "program": "VASP 6.6.1, with our DFT code for the band gap and the permittivities, and pydefect 0.10.1 for the correction", "known_error": "Twenty donors' levels were 0.13 eV from measured ones on average, but the eight deeper than 0.1 eV were 0.3 off and the worst 1.2."}, "notes": ["Charges from +1 to −1 were calculated, in a supercell of 48 atoms whose images lie 11.5 Å apart. There, at one mean-value k-point, away from Γ, VASP relaxed ten defect structures with PBEsol, and then, with r²SCAN+rVV10, the best at each charge that the defect held. A relaxation stops, often at its first step in the second functional, once it is predicted to gain under 4 meV more in the first or 8 meV in the second, and that gain is counted. One that runs out of steps may have up to 50 meV left. The size correction (after Kumagai and Oba) uses a static permittivity of 11.9 to 12.7 by axis.", "Only the nearest neighbours are listed, so longer bonds may be left out.", "A shallow level's depth isn't the hybrid's own, since the model takes its mass and permittivity from the study in r²SCAN.", "The remaining notes are on the crystal's structure and ground state.", "r²SCAN+rVV10 puts Cu's and Ag's filled d levels too high, so such a compound's gap is typically 0.6 to 1.1 eV too narrow, and can close.", "With spin–orbit coupling a gap in r²SCAN+rVV10 is usually too narrow, so it needn't be nearer the real one than the gap without."], "structure": {"cell": {"a": 6.231, "c": 12.021}, "sites": [["Ag", "2a", 0, 0, 0], ["Cu", "2b", 0, 0, 0.5], ["Cd", "2c", 0, 0.5, 0.25], ["Si", "2d", 0, 0.5, 0.75], ["Te", "8g", 0.2151, 0.2581, 0.6214]], "relaxed_in": "r²SCAN+rVV10", "starting_structure": "a calculated one from the Open Quantum Materials Database"}, "values": {"host_band_gap_eV": 1.16, "stable_charges": [1, 0], "transition_levels": [{"charges": "+1/0", "above_valence_band_eV": 1.15, "below_conduction_band_eV": 0.01, "kind": "shallow donor"}]}, "ground_state": {"method": "r²SCAN+rVV10", "program": "our DFT code", "energy_above_hull_meV_per_atom": 12, "magnetic_order": "none"}, "notes_on_the_results": {"notes": ["VASP then ran HSE06 on three of the defect's structures and on the perfect cell, with the atoms held. Those are the states that were stable in r²SCAN or might become so, and the hybrid hasn't tested any other charge. The valence-band top is the perfect cell's highest level, moved by r²SCAN's step from its k-point to the true top, and the gap of 1.2 eV is HSE06's by our DFT code. These values leave out spin–orbit coupling, which narrows the ground state's gap by 0.18 eV.", "As the Fermi level rises through the gap, the defect's charge goes from +1 to 0. (+1/0) is shallow: no deeper state of its electron was found, and a hydrogen-like model with a calculated band mass of 0.12 free-electron masses binds it by roughly 0.011 eV. No negative state was found to be stable in the gap (though the crossing (+1/−1) lies only 0.16 eV inside the conduction band).", "Counting from the valence-band top, the study from r²SCAN+rVV10's energies, in the same gap, has (+1/−1) at 1.11 eV.", "At a charge of +1, it has 1 Si at 1.62 Å, where Te had 1 Si at 2.54 Å, 1 Cu at 2.55 Å, 1 Ag at 2.75 Å and 1 Cd at 2.85 Å (of which 1 Ag is now 3.93 Å away, 1 Cu is now 3.74 Å away and 1 Cd is now 3.77 Å away), and lies 1.0 Å off the site."]}, "run_times": {"this_property": ["Our DFT code, r²SCAN single point, 2 runs (8 atoms): 13 s (36 k-points) and 16 s (200 k-points) on 4 vCPUs.", "Our DFT code, r²SCAN single point with band energies, 3 runs (8 atoms): from 21 s (5×5×5 k-mesh, bands at 3 k-points) to 62 s (5×5×5 k-mesh, bands at 87 k-points) on 4 vCPUs (Intel Xeon), summing to 1.8 min.", "Our DFT code, HSE06 single point with band energies (8 atoms, 75 k-points, bands at 1 k-point): 65 s on 16 vCPUs (AMD EPYC).", "Our DFT code, HSE06 single point (8 atoms, 75 k-points): 52 s on 16 vCPUs (AMD EPYC).", "Our DFT code, r²SCAN DFPT Γ-point phonons, permittivity and Born charges with their ground state (8 atoms, 200 k-points, further k-points of its own for the field's response): 1.9 min on 16 vCPUs (AMD EPYC).", "pydefect, finite-size charge corrections, 11 runs: 2 to 3 s each on 4 vCPUs, summing to 26 s.", "Its runs, timed or not, include those on the perfect crystal, and the semilocal search for the defect's structures."]}}